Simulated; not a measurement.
{"defect": "a vacancy of O", "passivant": "OH", "place": "0.3 Å into the amorphous Si₄O₅N₂ from interface 1, Si(001) under Si₄O₅N₂", "stack": "Si₄O₅N₂ on Si(001)", "series": ["the passivants of one O vacancy (at O224, a vacancy of O) in a stack of Si₄O₅N₂ on Si(001), by the passivant"], "model": "The clean cell has 236 atoms and is 11.5 × 11.5 Å in the plane. It repeats 18 Å of Si and 11 Å of amorphous Si₄O₅N₂, with no vacuum. In the plane the Si has r²SCAN's lattice constant (a = 5.444 Å). The film is one small, fully bonded network of about 2.4 g/cm³, which stands in for the glass. The channel's atoms with one, two and three bonds to O or N number 4, 4 and 1 at interface 1, and 4, 5 and 3 at interface 2. The cell is one of 48 networks that were annealed by switching bonds under a model of springs, with six H atoms on chosen sorts of site. The learned potential PET-MAD relaxed the lowest, and r²SCAN chose among eight for a low energy, a clean gap, a small field in the channel and a usual density. The cell was aged until 47 anneals and pushes with PET-MAD proposed nothing that r²SCAN put 0.01 eV lower. r²SCAN then relaxed its atoms and its period. A real interface has many local structures, and this is only one.", "method": "Plane-wave PAW DFT in our DFT code, with waves that fade out about a cutoff of 510 eV and end at 561, the one k-point (¼, ¼, ¼) and 0.01 eV of Gaussian smearing. The meta-GGA r²SCAN and the screened hybrid HSE06 each relaxed all the atoms, at a fixed lattice. The learned potential PET-MAD, which knows no charge, relaxed 46 starts of the bare defect and 60 with the passivant, and proposed their forms. Rough neutral single points, and then the relaxed states' orbitals, suggested which charges could be stable with the Fermi level between about -1.6 and 2.7 eV on HSE06's scale below. No charge past ±4 was tried, nor past ±2 in a cell that differs from the clean one only by an O atom or an added H. r²SCAN relaxed the likeliest forms, and any that were built by rule, with the charge +2, +1 or 0 when bare and +1, 0 or −1 with the passivant. In each charge that the bare defect or the passivated one held, it also relaxed any new form among the lowest two that another learned potential found from those forms and 32 or more distortions. For the bare and the passivated defect that search had two rounds, whose starts and forms are counted together, repeats included. The second had more and other distortions, and handed up to twice as many forms to r²SCAN. HSE06 relaxed the lowest of them, and further starts. Each charge's lowest state was then solved again with a free spin and a search for lower electronic states. A charge counts only if it stays at the defect, and its periodic images are removed by this study's own solution of Komsa and Pasquarello's model for layered dielectrics. The single points are only of the charges that HSE06 holds. So small a cell can't show a shallow level. A layer's band edges are calculated apart, in the same functional on a k-mesh, and lined up by the potential at its inner atoms. They are the bulk material's, and lack a thin layer's confinement, though a monolayer's are those of the lone sheet. A crystal's have r²SCAN's shift from spin–orbit coupling, which nothing else has, and a glass's lie in the tails of its bands. No energy has vibrations or temperature.", "known_errors": "Against 10 measured activation energies of H₂'s reaction with dangling bonds and of the H's loss, with zero-point terms, HSE06 was 0.35 eV off on average (16% of their size). That missed our marks, but beat predicting no change between like cases. The others' mean misses were: HISS 0.36 eV (17%), r²SCAN 0.39 eV (18%). At the Si and Ge of a channel, its barriers counted from H₂ in the gas were on average 0.33 eV too low (21%), and its energies to free an H atom 0.48 eV too high (18%). Some of the measured barriers count from H₂ dissolved in the oxide, which could move that first error by 0.1 eV (6%) either way. Those are all in Si, SiGe, SiC or SiO₂, and no other material's, passivant's or step's energy was checked. r²SCAN's anharmonic X–H stretches were on average 2.6% from 12 measured ones, some of them on free surfaces. That failed our check, as it did no better between like cases than predicting no change. Against 10 measured levels of dangling bonds at Si and SiC under SiO₂, HSE06 was 0.58 eV off on average (28% of the gap). That failed our check, as it did no better between like cases than predicting no change. On Si its +1/0 levels were on average 0.31 eV too low (28%), and its 0/−1 levels 0.13 eV too high (12%). On SiC those of a C adatom over a second-layer C, which may not be the measured centre, were 2.01 eV too high (62%). Against 46 measured levels of main-group defects in bulk crystals, placed in the middle of such stacks' channels, HSE06 gave a value for 43, and was 0.13 eV off on average (7% of the gap). That missed our marks, but beat predicting no change between like cases. Against 24 measured levels of transition metals placed likewise, HSE06 was 0.18 eV off on average (13% of the gap). That passed our check. Against 9 measured levels in insulators, which are less surely assigned, HSE06 gave a value for 7, and was 0.54 eV off on average (8% of the insulator's calculated gap), mostly too low. That missed our marks, but beat predicting no change between like cases. Against 36 measured valence offsets at insulators, HSE06 was 0.73 eV off on average (36% of their size), mostly too low. That missed our marks, but beat predicting no change between like cases. HSE06's isotropic hyperfine couplings were a median of 22% from 9 measured ones. That missed our marks, but beat predicting no change between like cases. A 4×4 k-mesh moved r²SCAN's formation energies of seven defects by up to 0.03 eV (about 1%) in a stack on Si that is 12 Å wide, and a Si vacancy's by 0.18 eV (about 5%) in one of 11 Å. The search for forms had one round unless the method says two, and it can miss a lower one, above all in a glass. After one round, a harder search put some charge over 0.1 eV lower in r²SCAN in 18 of 70 random defects, by 0.55 eV on average (19% of those formation energies) and up to 1.3. After two, a third round did so in 8 of 50 others, by 0.47 eV on average (23% of those formation energies) and up to 1.0. A state with fewer than two unpaired electrons had our DFT code's light search for lower electronic states, and its standard one lowered none of 180 such states. In 139 defects, VASP's r²SCAN levels on the same structures differed by 0.02 eV on average (0.8% of the first layer's HSE06 gap). In 73 cases drawn at random, a wider search from another seed found a passivated form over 0.1 eV lower in r²SCAN for 21, by up to 3.44 eV (74% of its binding energy). In 69 cases, VASP's r²SCAN binding energy on the same structures differed by 0.03 eV on average (0.5%).", "notes": ["In each charge the search preferred forms in which each group stays whole. One with other bonds can be lower.", "Bare: Other charges were tried only in r²SCAN, which gave none that HSE06 took up. This cell can't show a shallow level.", "Bare: The defect may have further levels in its own layer's wider gap, since a charge whose orbital lies in the bands of Si can't be kept on it here.", "With the passivant: In r²SCAN charge +1 lies 1.66 eV lower, by its relaxation alone, once the defect has moved to a site nearby, which isn't counted here.", "With the passivant: The defect may have further levels in its own layer's wider gap, since a charge whose orbital lies in the bands of Si can't be kept on it here.", "With the passivant: In charge +1 it lies 3.0 Å into the amorphous Si₄O₅N₂ from interface 1, Si(001) under Si₄O₅N₂.", "With the passivant: In charge 0 it lies 3.0 Å into the amorphous Si₄O₅N₂ from interface 1, Si(001) under Si₄O₅N₂.", "With the passivant: In charge −1 it lies 3.0 Å into the amorphous Si₄O₅N₂ from interface 1, Si(001) under Si₄O₅N₂."], "conventions": "Edges, levels and orbitals count from each functional's own valence edge of Si, where that layer comes nearest to the bare defect. A built-in field makes that edge vary with depth, which moves any energy that changes the charge. A binding energy is what it takes to remove the passivant, and a reaction energy is negative where passivation gives energy off. An energy at an edge or at mid-gap has the Fermi level there in Si, and each defect in its lowest held charge. Atoms keep their numbers in the clean stack, added ones follow those, and z runs across the layers. Each near atom is at its periodic image nearest the defect, so a bond may cross the cell's edge. An IAO charge is an atom's charge in our DFT code's intrinsic atomic orbitals.", "band_edges_eV": {"HSE06": {"Si": {"valence": 0.0, "conduction": 1.13}, "amorphous Si₄O₅N₂": {"valence": -2.48, "conduction": 3.52}}, "HISS": {"Si": {"valence": 0.0, "conduction": 1.41}, "amorphous Si₄O₅N₂": {"valence": -2.81, "conduction": 4.05}}, "TASK": {"Si": {"valence": 0.0, "conduction": 1.0}, "amorphous Si₄O₅N₂": {"valence": -2.36, "conduction": 4.26}}, "r²SCAN": {"Si": {"valence": 0.0, "conduction": 0.76}, "amorphous Si₄O₅N₂": {"valence": -2.09, "conduction": 2.95}}, "G₀W₀ from HSE06, in the bulk crystal, on HSE06's scale, with no like correction to the defect's levels": {"known_error": "G₀W₀'s edges aren't shown to be better than the hybrids'. It has no vertex terms or vibrations, its gap of Si is 1.41 eV, or 26% over the 1.12 measured at room temperature, and a start from r²SCAN made seven crystals' gaps 6 to 15% narrower.", "Si": {"valence": -0.55, "conduction": 0.86}}}, "binding_energy_eV": {"against a free OH radical": {"with both in charge 0": {"HSE06": 3.39, "HISS": 3.58, "r²SCAN": 3.58}, "at the valence edge": {"HSE06": 3.59, "HISS": 3.88, "r²SCAN": 3.58}, "at mid-gap": {"HSE06": 3.39, "HISS": 3.58, "r²SCAN": 3.58}, "at the conduction edge": {"HSE06": 3.59, "HISS": 3.75, "r²SCAN": 3.67}}}, "reaction_energy_at_mid-gap_eV": {"exchanging atoms with H₂ molecules and O₂ molecules": {"HSE06": -3.0, "HISS": -3.36, "r²SCAN": -3.13}, "from H₂O, giving off 1/2 H₂": {"HSE06": -0.39, "HISS": -0.6, "r²SCAN": -0.65}}, "effect on the gap of Si": {"bare, it is neutral across the gap; with the passivant, it has a deep level in the gap": ["HSE06", "HISS", "TASK", "r²SCAN"]}, "lowest_held_charges_as_the_Fermi_level_rises_through_that_gap": {"bare": {"HSE06": ["0"], "HISS": ["0"], "TASK": ["0"], "r²SCAN": ["0"]}, "passivated": {"HSE06": ["+1", "0", "−1"], "HISS": ["+1", "0", "−1"], "TASK": ["0", "−1"], "r²SCAN": ["0", "−1"]}}, "charge_transition_levels_eV": {"bare": "No deep level was found.", "passivated": {"+1/0": {"HSE06": 0.2, "HISS": 0.3, "TASK": -0.11, "r²SCAN": -0.09}, "0/−1": {"HSE06": 0.92, "HISS": 1.25, "TASK": 0.75, "r²SCAN": 0.67}}}, "agreement_of_the_functionals": {"spread_of_the_binding_energy_at_mid-gap": "0.19 eV, or 6% of HSE06's binding energy", "all_give_the_reaction_with_the_elements_one_sign": true}, "bare_at_mid-gap_in_HSE06": [{"charge": "0", "net_spin_moment_mu_B": 0, "atoms": [{"atom": "Si169", "bonds_angstrom": {"O223": 1.653, "O206": 1.688, "N129": 1.821, "Si110": 2.52}, "bond_angles_degrees": [97.5, 97.8, 100.4, 113.4, 116.9, 130.8], "iao_charge": 1.37, "iao_charge_in_the_clean_stack": 1.75}, {"atom": "Si110", "bonds_angstrom": {"Si101": 2.378, "Si102": 2.41, "Si169": 2.52, "Si109": 2.568}, "bond_angles_degrees": [98.8, 100.9, 103.8, 109.2, 120.0, 121.4], "iao_charge": -0.11, "iao_charge_in_the_clean_stack": 0.55}], "distances_across_the_defect_angstrom": {"Si169–Si110": 2.52}, "new_bonds_angstrom": {"Si110–Si169": 2.52}, "largest_move_of_a_host_atom_angstrom": {"within 5 Å": 0.32, "beyond": 0.16}, "included_correction_for_periodic_images_eV": 0.0}], "passivated_in_HSE06": [{"charge": "+1", "net_spin_moment_mu_B": 0, "atoms": [{"atom": "O237", "bonds_angstrom": {"H238": 0.964, "Si169": 1.593}, "bond_angles_degrees": [132.7], "iao_charge": -0.86}, {"atom": "H238", "bonds_angstrom": {"O237": 0.964}, "iao_charge": 0.41}, {"atom": "Si169", "bonds_angstrom": {"O237": 1.593, "O223": 1.655, "O206": 1.671, "N129": 1.772}, "bond_angles_degrees": [100.8, 102.1, 108.5, 109.6, 113.4, 121.4], "iao_charge": 1.74, "iao_charge_in_the_clean_stack": 1.75}, {"atom": "Si110", "bonds_angstrom": {"Si102": 2.314, "Si101": 2.318, "Si109": 2.454}, "bond_angles_degrees": [113.3, 116.4, 119.5], "iao_charge": 0.2, "iao_charge_in_the_clean_stack": 0.55}], "distances_across_the_defect_angstrom": {"Si169–Si110": 4.43}, "new_bonds_angstrom": {"Si169–O237": 1.59, "O237–H238": 0.96}, "largest_move_of_a_host_atom_angstrom": {"within 5 Å": 0.88, "beyond": 0.17}, "localised_orbitals": [{"eV": 0.4, "spin": "both", "filling": 0.0, "share_on_the_near_atoms": 0.52, "largest_shares": {"Si110": 0.39}}], "included_correction_for_periodic_images_eV": -0.01}, {"charge": "0", "net_spin_moment_mu_B": 1, "atoms": [{"atom": "O237", "bonds_angstrom": {"H238": 0.962, "Si169": 1.6}, "bond_angles_degrees": [130.6], "iao_charge": -0.86}, {"atom": "H238", "bonds_angstrom": {"O237": 0.962}, "iao_charge": 0.41}, {"atom": "Si169", "bonds_angstrom": {"O237": 1.6, "O223": 1.651, "O206": 1.671, "N129": 1.771}, "bond_angles_degrees": [101.1, 101.6, 107.4, 109.2, 114.7, 121.7], "iao_charge": 1.74, "iao_charge_in_the_clean_stack": 1.75}, {"atom": "Si110", "bonds_angstrom": {"Si101": 2.343, "Si102": 2.358, "Si109": 2.423}, "bond_angles_degrees": [107.6, 109.5, 110.5], "iao_charge": -0.04, "iao_charge_in_the_clean_stack": 0.55}], "distances_across_the_defect_angstrom": {"Si169–Si110": 4.08}, "new_bonds_angstrom": {"Si169–O237": 1.6, "O237–H238": 0.96}, "largest_move_of_a_host_atom_angstrom": {"within 5 Å": 0.87, "beyond": 0.17}, "hirshfeld_spins": {"Si110": 0.56}, "hyperfine_couplings_MHz": [{"atom": "Si110", "isotope": "Si-29", "isotropic": -287.0, "principal_values": [-424.3, -218.9, -217.7]}, {"atom": "Si95", "isotope": "Si-29", "isotropic": -43.2, "principal_values": [-48.5, -41.2, -39.8]}, {"atom": "Si92", "isotope": "Si-29", "isotropic": -35.0, "principal_values": [-42.2, -32.0, -30.8]}, {"atom": "Si109", "isotope": "Si-29", "isotropic": -4.0, "principal_values": [-13.7, -0.1, 1.9]}], "localised_orbitals": [{"eV": -0.14, "spin": "up", "filling": 1.0, "share_on_the_near_atoms": 0.44, "largest_shares": {"Si110": 0.3, "Si101": 0.05, "Si92": 0.05}}, {"eV": 1.3, "spin": "down", "filling": 0.0, "share_on_the_near_atoms": 0.45, "largest_shares": {"Si110": 0.33}}], "included_correction_for_periodic_images_eV": 0.0, "near_atoms_angstrom": {"Si169": [-0.23, 0.27, -0.46], "O237": [0.33, 0.55, 1.01], "O206": [-0.98, -1.23, -0.44], "H238": [0.6, -0.06, 1.7], "O223": [1.0, 0.41, -1.55], "N129": [-1.14, 1.75, -0.78], "Si160": [2.09, 1.63, -1.48], "Si171": [-2.49, 1.97, 0.27], "O215": [3.08, 1.35, -0.23], "O212": [-1.96, 2.17, 1.8], "O194": [0.94, -0.3, 3.43], "H148": [0.6, 3.74, 1.12], "O190": [3.32, -0.94, 2.44], "O231": [-2.75, -2.93, -1.49], "Si110": [-0.53, -1.63, -4.06], "N138": [-1.41, 1.16, 4.17], "Si170": [2.43, -0.86, 3.79], "Si166": [-0.11, 0.17, 4.62], "N131": [-4.07, -0.69, -2.52], "Si102": [1.45, -0.88, -5.08], "Si109": [-0.57, -4.05, -3.95], "Si101": [-2.38, -0.95, -5.34]}}, {"charge": "−1", "net_spin_moment_mu_B": 0, "atoms": [{"atom": "O237", "bonds_angstrom": {"H238": 0.96, "Si169": 1.61}, "bond_angles_degrees": [127.6], "iao_charge": -0.87}, {"atom": "H238", "bonds_angstrom": {"O237": 0.96}, "iao_charge": 0.4}, {"atom": "Si169", "bonds_angstrom": {"O237": 1.61, "O223": 1.647, "O206": 1.671, "N129": 1.773}, "bond_angles_degrees": [100.4, 101.6, 105.1, 107.8, 117.7, 122.2], "iao_charge": 1.73, "iao_charge_in_the_clean_stack": 1.75}, {"atom": "Si110", "bonds_angstrom": {"Si101": 2.373, "Si102": 2.393, "Si109": 2.442}, "bond_angles_degrees": [98.5, 100.3, 100.7], "iao_charge": -0.32, "iao_charge_in_the_clean_stack": 0.55}], "distances_across_the_defect_angstrom": {"Si169–Si110": 3.72}, "new_bonds_angstrom": {"Si169–O237": 1.61, "O237–H238": 0.96}, "largest_move_of_a_host_atom_angstrom": {"within 5 Å": 0.87, "beyond": 0.12}, "localised_orbitals": [{"eV": 0.68, "spin": "both", "filling": 1.0, "share_on_the_near_atoms": 0.61, "largest_shares": {"Si110": 0.42}}], "included_correction_for_periodic_images_eV": -0.01}], "hydrogen's_vibrations_in_r²SCAN": {"charge": "0", "stretches_with_only_that_bond's_atoms_moving_per_cm": [{"bond": "O237–H238", "length_angstrom": 0.965, "with_H": {"harmonic": 3686, "anharmonic_fundamental": 3464}, "with_D": {"harmonic": 2683, "anharmonic_fundamental": 2566}}]}, "higher_forms_with_the_passivant": {"charge +1": {"r²SCAN": [{"eV_higher": 0.12, "net_spin_moment_mu_B": 0, "new_bonds_angstrom": {"Si169–O237": 1.6, "O237–H238": 0.96}}]}, "charge 0": {"r²SCAN": [{"eV_higher": 0.1, "net_spin_moment_mu_B": 1, "new_bonds_angstrom": {"Si169–O237": 1.65, "O237–H238": 1.0}}, {"eV_higher": 0.13, "net_spin_moment_mu_B": 1, "new_bonds_angstrom": {"Si169–O237": 1.61, "O237–H238": 0.96}}]}, "charge −1": {"r²SCAN": [{"eV_higher": 0.14, "net_spin_moment_mu_B": 0, "new_bonds_angstrom": {"Si169–O237": 1.62, "O237–H238": 0.96}}, {"eV_higher": 0.6, "net_spin_moment_mu_B": 0, "new_bonds_angstrom": {"Si169–O237": 1.62, "O237–H238": 0.98}}]}}, "run_times": ["r²SCAN relaxation in our DFT code, 9 runs (235 to 236 atoms): 60 to 543 s each on 16 vCPUs (AMD EPYC, AMD EPYC 9755, Intel Xeon).", "search of the defect's forms with the learned potential PET-MAD, 4 runs (235 to 237 atoms): 253 to 405 s each on 16 vCPUs (Intel Xeon).", "r²SCAN single point with a search for lower states in our DFT code, 2 runs (235 to 236 atoms): 93 to 193 s each on 16 vCPUs (AMD EPYC, Intel Xeon).", "r²SCAN rough single points on the proposed forms in our DFT code, 4 runs (235 to 237 atoms): 35 to 92 s each on 16 vCPUs (AMD EPYC, Intel Xeon 6975P-C).", "relaxations with a learned potential, and not DFT, 8 runs (235 to 237 atoms): 5 to 14 s each on one shared H100.", "HSE06 relaxation in our DFT code, 2 runs (235 to 236 atoms): 245 to 352 s each on 16 vCPUs (AMD EPYC, Intel Xeon).", "HSE06 single point with a search for lower states in our DFT code (236 atoms): 29 s on one H200.", "HSE06 single point with a search for lower states in our DFT code (235 atoms): 1,079 s on 32 vCPUs (AMD EPYC 9755).", "HISS single point with a search for lower states in our DFT code (235 atoms): 490 s on 32 vCPUs (AMD EPYC).", "HISS single point with a search for lower states in our DFT code (236 atoms): 48 s on one H200.", "TASK single point with a search for lower states in our DFT code, 2 runs (235 to 236 atoms): 90 to 304 s each on 16 vCPUs (AMD EPYC, AMD EPYC 9755).", "r²SCAN relaxation in our DFT code, 14 runs (237 atoms): 12 to 20 s each on one H100.", "r²SCAN single point with a search for lower states in our DFT code, 3 runs (237 atoms): 12 to 16 s each on one H100.", "HSE06 relaxation in our DFT code, 3 runs (237 atoms): 19 to 30 s each on one H100.", "HSE06 single point with a search for lower states in our DFT code, 3 runs (237 atoms): 30 to 44 s each on one H100.", "HISS single point with a search for lower states in our DFT code, 3 runs (237 atoms): 47 to 64 s each on one H100.", "TASK single point with a search for lower states in our DFT code, 3 runs (237 atoms): 13 to 16 s each on one H100.", "r²SCAN displacements of hydrogen in our DFT code (237 atoms): 659 s on 16 vCPUs (AMD EPYC 9755)."]}